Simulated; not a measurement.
{"material": "amorphous SiO₂/largely crystalline HfO₂ with an oxide layer of Ac, at 10.9×10¹⁴ cations/cm²", "family": "thinner and thicker dipole layers between amorphous silica and largely crystalline hafnia", "design": {"dopant": "Ac", "codopant": null, "share": 50, "cations": 12}, "added_cations_1e14_per_cm2": {"Ac": 10.88}, "method": "Learned potentials made this structure. NEP89 quenched the two films, and PET-MAD relaxed them, and then, with every mass set to 25 u, melted the middle of the stack at 5000 K, held it at 3200 K for 4.5 ps, cooled it to 1400 K in 9 ps and then to 100 K, and relaxed it. r²SCAN at 500 eV (PAW, Γ point, dipole correction) then relaxed it for up to 12 steps, towards 0.12 eV/Å. Atoms tagged 0 stayed where the potentials put them, and those tagged 2 moved as one body. The undoped stacks' and crystalline oxides' values were calculated beforehand in the DFT code, with the same PAW files. A threshold shift is the vacuum step of a blank, which is the same stack with a layer of HfO₂, less this stack's. The blank's layer has as many cations as this one. What HSE06 adds to the blank is taken from a blank with eight. No cell was tested for whether bonds still join the silica to the hafnia.", "check_against_measurements": "At this dose the method failed its check. With La, Al and Y, mean shifts from the blank were 0.37 V off, where predicting no shift gives 0.29, though the three came out in the measured order. From the stack with no layer, which wasn't the check's zero, they were 0.20 V off. The measured values were interpolated or scaled from other doses, and the other elements and quantities are unchecked at this one. No measured shift was compared for Ac.", "limits": "There is no silicon channel, gate metal or fixed charge, and the layer was put at the interface by hand. The potentials have no explicit long-range electrostatics. PET-MAD's energies favour large dipoles more than r²SCAN's do, so it probably exaggerates differences between layers. The slab's free faces can set its gap. The melt's height is fixed by an assumed volume for each oxide, which the added thickness mostly repeats.", "note": "This is one small glass. Its step scatters from glass to glass by 0.6 to 1.2 V, depending on the layer, so only the mean of many is a prediction. A state's shares are as the DFT code divides it among the atoms, and another division would give other shares.", "zero_of_the_shifts": "The blank only adds HfO₂ to HfO₂, which should shift nothing, yet its vacuum step lies 0.41 ± 0.05 V from that of the stack with no layer, for an unknown cause. So the zero of these shifts is unsure by about that much, and those from the blank were mostly more negative than the measured ones.", "threshold_shift_of_all_cells_V": {"mean": -0.761, "standard_error": 0.081, "cells": 127, "mean_from_the_stack_with_no_layer": -0.349}, "r2SCAN": {"vacuum_step_hafnia_less_silica_eV": -0.212, "slab_gap_eV": 3.692, "highest_filled_state_shares": {"O": 0.93, "Si": 0.0, "Hf": 0.02, "Ac": 0.06}, "lowest_empty_state_shares": {"O": 0.45, "Si": 0.01, "Hf": 0.48, "Ac": 0.05}, "threshold_shift_V": -2.335, "largest_force_left_eV_per_angstrom": 0.081, "dopants": {"Ac": {"effective_coordination_number": 5.83, "oxygen_bond_angstrom": 2.549, "share_of_its_oxygens_on_Si": 0.46, "share_of_its_oxygens_on_Hf": 0.58}}, "Si_O_Si_bridges": 37, "oxygens_on_one_Si": 21, "O_O_bonds": 0}, "structure_from_the_learned_potentials": {"cell_angstrom": [10.5, 10.5, 32.0], "elements": "O O Si O O O O Si Si O O Si O O O Si O O Si Si Si O O Si O O O Si O O Si Si O O O O O Si Si O O O Si Si O O Si O O Si O O O O O O O O O Si O Si Si O O O O Si Si O O Si Hf O O O Hf Hf O O O Hf O Hf O Hf Hf O O Hf Hf O O O O Hf O O O O Hf Hf O Hf Hf O O O O O O O O O Hf Hf Hf Hf O O O O O Hf O O Hf O O O O Hf O O O Hf Hf O O O Hf O O O O O O Ac O Ac Ac Ac O O Ac O Ac Ac Ac O Ac O O O O Ac O Ac O O Ac O O O", "tags": "100010111010110001101101111100110011101101010001000101011110010100001000112212121111212222222122211212122112112211121222122111111112122211221221111111111111111111111111111111", "positions_angstrom": [[10.248, 2.928, 10.52], [0.514, 7.755, 8.242], [7.578, 5.099, 6.281], [5.448, 2.96, 7.635], [4.716, 10.026, 15.944], [6.96, 9.418, 6.064], [6.969, 3.319, 15.598], [9.701, 6.942, 11.396], [2.805, 0.414, 9.742], [1.35, 4.02, 5.696], [1.402, 1.077, 10.216], [0.034, 3.964, 6.681], [0.865, 1.169, 13.377], [3.988, 9.42, 13.339], [3.249, 5.728, 5.927], [6.077, 6.374, 8.535], [7.47, 6.648, 5.707], [9.755, 6.159, 9.925], [10.276, 1.351, 10.202], [3.808, 7.034, 6.691], [5.0, 2.76, 11.333], [8.277, 7.752, 11.369], [5.039, 7.69, 5.862], [9.796, 1.049, 12.997], [0.626, 7.74, 11.485], [7.697, 2.786, 9.397], [5.828, 1.431, 10.722], [6.693, 7.26, 11.482], [6.71, 7.757, 7.968], [0.316, 5.029, 7.872], [6.756, 1.572, 9.443], [4.145, 9.038, 11.797], [4.504, 6.445, 8.065], [2.979, 3.756, 7.768], [9.041, 0.009, 14.016], [3.696, 10.301, 10.913], [2.244, 4.968, 16.526], [4.164, 3.02, 8.592], [2.203, 3.51, 15.803], [8.625, 8.313, 15.325], [4.05, 3.232, 5.444], [1.848, 6.062, 9.87], [5.555, 2.891, 6.029], [9.79, 9.392, 15.017], [9.461, 0.794, 8.875], [3.743, 1.508, 9.0], [9.966, 0.881, 7.345], [9.595, 0.546, 11.444], [0.534, 10.145, 7.033], [2.902, 4.169, 6.177], [2.411, 9.718, 8.772], [6.337, 6.343, 10.146], [6.595, 4.036, 5.517], [6.074, 3.545, 12.217], [0.008, 2.388, 7.069], [5.751, 8.615, 11.587], [6.08, 7.895, 16.908], [2.13, 5.765, 12.538], [3.304, 7.769, 11.259], [0.559, 6.25, 8.883], [9.084, 4.483, 6.115], [4.846, 6.811, 16.61], [1.488, 8.949, 7.686], [4.618, 3.692, 9.994], [8.576, 0.774, 6.535], [6.12, 1.372, 5.854], [6.996, 5.216, 7.816], [7.029, 0.372, 6.79], [2.014, 6.824, 11.344], [2.605, 8.134, 6.801], [6.599, 0.377, 8.414], [6.583, 7.89, 6.343], [2.291, 1.71, 18.726], [7.937, 9.231, 22.951], [6.382, 5.667, 26.548], [1.463, 0.419, 24.742], [6.559, 1.487, 21.625], [2.574, 9.166, 25.024], [8.734, 8.917, 18.522], [9.24, 3.917, 24.543], [5.41, 5.192, 21.792], [1.543, 8.028, 21.528], [9.431, 5.215, 15.945], [9.811, 2.39, 19.646], [3.94, 2.169, 26.512], [4.564, 9.47, 17.882], [10.487, 0.415, 26.129], [3.993, 0.42, 24.548], [9.188, 2.168, 26.503], [2.577, 2.168, 25.033], [7.824, 5.666, 25.02], [9.187, 5.671, 26.499], [6.383, 9.162, 26.548], [1.077, 3.808, 14.608], [1.131, 2.167, 26.556], [5.238, 0.413, 26.133], [3.99, 3.916, 24.549], [8.124, 0.381, 20.716], [3.074, 6.982, 20.769], [6.709, 3.914, 24.741], [8.946, 7.527, 22.375], [5.237, 7.414, 26.126], [4.951, 2.217, 22.504], [5.238, 3.915, 26.134], [7.826, 2.166, 25.026], [7.615, 7.576, 20.844], [9.143, 4.08, 20.682], [1.46, 3.917, 24.743], [0.291, 0.734, 18.923], [2.521, 2.388, 22.879], [9.237, 7.415, 24.537], [6.71, 0.415, 24.739], [8.095, 5.713, 22.787], [10.381, 1.775, 21.614], [7.155, 9.385, 19.672], [10.485, 3.916, 26.132], [0.167, 9.354, 18.168], [2.574, 5.668, 25.026], [1.13, 5.669, 26.55], [9.242, 0.42, 24.541], [8.637, 2.635, 18.068], [3.988, 7.414, 24.542], [6.382, 2.163, 26.552], [3.996, 4.011, 22.56], [7.943, 1.934, 22.923], [1.041, 3.326, 19.37], [3.551, 0.635, 22.241], [2.9, 0.841, 20.448], [3.82, 2.862, 18.48], [2.815, 9.218, 22.717], [6.614, 3.03, 20.418], [10.485, 7.416, 26.124], [10.407, 9.152, 22.174], [1.457, 7.417, 24.732], [3.94, 9.164, 26.498], [7.824, 9.165, 25.018], [7.316, 4.901, 20.881], [6.105, 0.179, 18.493], [6.708, 7.416, 24.731], [1.132, 9.163, 26.548], [9.353, 0.33, 22.453], [9.189, 9.167, 26.494], [3.938, 5.669, 26.504], [2.548, 5.32, 22.897], [3.556, 3.0, 15.073], [3.62, 7.489, 17.447], [7.13, 5.32, 19.011], [2.492, 0.152, 15.088], [1.128, 8.406, 19.655], [8.266, 4.103, 11.382], [0.256, 4.111, 22.459], [6.09, 3.107, 17.941], [9.136, 2.532, 13.141], [5.29, 5.299, 16.878], [9.309, 2.88, 15.782], [3.684, 2.409, 12.121], [1.56, 3.364, 12.277], [0.718, 6.351, 14.885], [8.286, 6.666, 17.392], [2.706, 10.324, 17.752], [2.018, 6.077, 18.679], [5.397, 10.3, 21.632], [0.174, 6.569, 21.759], [0.649, 8.785, 14.381], [9.693, 5.79, 12.53], [6.138, 8.793, 14.518], [0.369, 7.411, 17.298], [5.386, 4.515, 14.396], [1.595, 2.256, 16.654], [10.365, 10.235, 16.295], [5.032, 7.716, 21.918], [4.657, 6.93, 14.995], [5.375, 8.445, 19.547], [6.536, 6.397, 12.809]]}, "structure_after_r2SCAN": {"cell_angstrom": [10.5, 10.5, 32.0], "elements": "O O Si O O O O Si Si O O Si O O O Si O O Si Si Si O O Si O O O Si O O Si Si O O O O O Si Si O O O Si Si O O Si O O Si O O O O O O O O O Si O Si Si O O O O Si Si O O Si Hf O O O Hf Hf O O O Hf O Hf O Hf Hf O O Hf Hf O O O O Hf O O O O Hf Hf O Hf Hf O O O O O O O O O Hf Hf Hf Hf O O O O O Hf O O Hf O O O O Hf O O O Hf Hf O O O Hf O O O O O O Ac O Ac Ac Ac O O Ac O Ac Ac Ac O Ac O O O O Ac O Ac O O Ac O O O", "tags": "100010111010110001101101111100110011101101010001000101011110010100001000112212121111212222222122211212122112112211121222122111111112122211221221111111111111111111111111111111", "positions_angstrom": [[10.227, 2.94, 10.555], [0.514, 7.755, 8.242], [7.578, 5.099, 6.281], [5.448, 2.96, 7.635], [4.632, 10.234, 15.943], [6.96, 9.418, 6.064], [6.627, 3.298, 15.648], [9.631, 7.012, 11.316], [2.788, 0.425, 9.752], [1.35, 4.02, 5.696], [1.372, 1.066, 10.2], [0.034, 3.964, 6.681], [0.694, 1.264, 13.369], [3.981, 9.54, 13.341], [3.249, 5.728, 5.927], [6.077, 6.374, 8.535], [7.47, 6.648, 5.707], [9.716, 6.201, 9.862], [10.253, 1.371, 10.222], [3.808, 7.034, 6.691], [4.958, 2.775, 11.336], [8.221, 7.839, 11.264], [5.039, 7.69, 5.862], [9.636, 1.102, 12.971], [0.558, 7.803, 11.43], [7.71, 2.789, 9.338], [5.871, 1.475, 10.742], [6.665, 7.297, 11.473], [6.71, 7.757, 7.968], [0.316, 5.029, 7.872], [6.787, 1.57, 9.455], [4.118, 9.07, 11.83], [4.504, 6.445, 8.065], [2.979, 3.756, 7.768], [8.896, 0.029, 13.977], [3.704, 10.296, 10.879], [2.006, 5.186, 16.361], [4.164, 3.02, 8.592], [1.87, 3.718, 15.678], [8.647, 8.342, 15.314], [4.05, 3.232, 5.444], [1.83, 6.092, 9.89], [5.555, 2.891, 6.029], [9.726, 9.516, 15.028], [9.461, 0.794, 8.875], [3.743, 1.508, 9.0], [9.966, 0.881, 7.345], [9.499, 0.561, 11.42], [0.534, 10.145, 7.033], [2.902, 4.169, 6.177], [2.411, 9.718, 8.772], [6.3, 6.354, 10.139], [6.595, 4.036, 5.517], [5.953, 3.602, 12.258], [0.008, 2.388, 7.069], [5.711, 8.635, 11.583], [6.049, 8.118, 16.939], [2.025, 5.842, 12.58], [3.25, 7.806, 11.32], [0.559, 6.25, 8.883], [9.084, 4.483, 6.115], [4.818, 7.05, 16.602], [1.488, 8.949, 7.686], [4.634, 3.705, 9.971], [8.576, 0.774, 6.535], [6.12, 1.372, 5.854], [6.996, 5.216, 7.816], [7.029, 0.372, 6.79], [1.946, 6.878, 11.372], [2.605, 8.134, 6.801], [6.599, 0.377, 8.414], [6.583, 7.89, 6.343], [2.049, 2.026, 18.709], [7.642, 9.51, 23.037], [6.086, 5.95, 26.613], [1.167, 0.702, 24.807], [6.241, 1.675, 21.752], [2.278, 9.449, 25.089], [8.552, 9.19, 18.512], [8.944, 4.2, 24.609], [5.121, 5.414, 21.912], [1.277, 8.239, 21.546], [9.031, 5.318, 16.005], [9.566, 2.577, 19.687], [3.644, 2.452, 26.577], [4.404, 9.727, 17.863], [10.191, 0.698, 26.194], [3.697, 0.703, 24.613], [8.892, 2.452, 26.568], [2.281, 2.452, 25.098], [7.528, 5.949, 25.085], [8.891, 5.954, 26.564], [6.087, 9.445, 26.614], [0.63, 3.947, 14.6], [0.835, 2.45, 26.621], [4.942, 0.696, 26.198], [3.694, 4.199, 24.614], [7.841, 0.627, 20.791], [2.812, 7.192, 20.808], [6.413, 4.197, 24.806], [8.666, 7.803, 22.406], [4.941, 7.697, 26.192], [4.647, 2.467, 22.622], [4.942, 4.198, 26.199], [7.53, 2.449, 25.091], [7.412, 7.974, 20.866], [8.839, 4.224, 20.767], [1.164, 4.2, 24.808], [0.084, 0.964, 18.93], [2.202, 2.665, 22.956], [8.941, 7.698, 24.602], [6.414, 0.698, 24.804], [7.777, 6.003, 22.848], [10.126, 1.989, 21.679], [6.976, 9.668, 19.634], [10.189, 4.2, 26.197], [-0.023, 9.565, 18.173], [2.278, 5.951, 25.091], [0.834, 5.952, 26.615], [8.946, 0.703, 24.606], [8.374, 2.837, 18.147], [3.692, 7.697, 24.607], [6.086, 2.446, 26.618], [3.681, 4.258, 22.616], [7.653, 2.2, 23.0], [0.746, 3.579, 19.386], [3.222, 0.901, 22.273], [2.663, 1.23, 20.478], [3.471, 3.328, 18.559], [2.488, 9.49, 22.756], [6.261, 3.185, 20.525], [10.189, 7.699, 26.189], [10.124, 9.394, 22.232], [1.161, 7.7, 24.797], [3.644, 9.448, 26.564], [7.528, 9.448, 25.083], [7.011, 5.001, 21.021], [5.891, 0.488, 18.507], [6.412, 7.699, 24.796], [0.836, 9.446, 26.614], [9.078, 0.572, 22.509], [8.893, 9.45, 26.559], [3.642, 5.952, 26.569], [2.262, 5.602, 22.98], [3.118, 3.238, 14.742], [3.559, 7.726, 17.406], [6.838, 5.526, 19.208], [2.391, 0.319, 15.064], [0.933, 8.712, 19.709], [8.173, 4.135, 11.406], [-0.031, 4.356, 22.507], [5.842, 3.301, 18.019], [8.888, 2.531, 13.118], [5.195, 5.524, 16.91], [8.998, 2.936, 15.8], [3.6, 2.35, 11.999], [1.525, 3.433, 12.377], [0.274, 6.474, 14.843], [8.131, 6.8, 17.574], [2.601, 10.639, 17.763], [1.955, 6.253, 18.586], [5.033, 10.543, 21.736], [-0.139, 6.812, 21.778], [0.631, 8.963, 14.45], [9.582, 5.883, 12.463], [6.159, 9.028, 14.535], [0.19, 7.591, 17.386], [5.201, 4.69, 14.409], [1.431, 2.468, 16.626], [10.176, 10.446, 16.293], [4.798, 7.982, 21.905], [4.706, 7.137, 14.98], [5.178, 8.744, 19.563], [6.559, 6.408, 12.78]]}, "run_times": ["melt and quench of 2 cells with the learned potential PET-MAD, 64 runs (174 atoms): 2,699 to 5,147 s each on 4 vCPUs (AMD EPYC, Intel Xeon).", "r²SCAN relaxation, 128 runs (174 atoms): 419 to 4,135 s each on 16 vCPUs (AMD EPYC, Intel Xeon).", "a step, with no result as it stopped with an error, 8 runs: 7 to 9 s each on 16 vCPUs (AMD EPYC, Intel Xeon)."]}